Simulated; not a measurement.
{"series": "Zr(cyclo[C(CH2)CHCHCHCH])* → Zr* + cyclo[C(CH2)CHCHCHCH]*, on the clean faces of conductors", "what_changes": "the face", "about": "These values are gathered from the members' own records, and the series may have further members that aren't given here. A pair of members is compared in the methods that have both. The methods disagree on it if two put it in opposite orders, each by more than any stated margin, and it's otherwise too close to tell if one is within that margin. Signs are counted likewise. A percentage is null where the mean size is within the margin. Agreement between methods doesn't show that they're right.", "quantities": [{"quantity": "the reaction's energy, in eV", "methods_and_checks": ["Plane-wave PAW DFT. rev-vdW-DF2 made the structures and vibrations, from starts that learned potentials proposed, and r²SCAN+rVV10, optB88-vdW and RPBE are single points on those structures. optB88-vdW is close kin to rev-vdW-DF2, so their agreement shows little, and RPBE has no dispersion, so it binds large fragments too weakly. A star marks what is adsorbed. Each fragment is alone in its cell on a clean face, where a film that grows is crowded and rough. Energies are electronic, with no zero-point energy unless they say so. Against 9 binding energies of H, O and small molecules on Ru, Rh and Ir, derived from measurements, the mean absolute error was 0.33 eV (29% of the mean size) in rev-vdW-DF2, 0.49 (43%) in r²SCAN+rVV10, 0.33 (29%) in optB88-vdW and 0.29 (25%) in RPBE. In rev-vdW-DF2, all of them were too strong. RPBE's error is mostly that of NH₃ and two alkanes, which it binds too weakly or not at all. In rev-vdW-DF2, 7 differences between them of over 0.2 eV (0.61 on average) were 25% off, and 100% had the right sign. So rev-vdW-DF2 missed our pass mark (0.2 eV and 25%, with differences under 50% off and 85% right in sign). Trends between faces are barely tested. No measured case had a halogen, a precursor or a large ligand, or was on Mo or a compound. In all 26 whole reactions that were checked against tabulated enthalpies (of metal halides, carbonyls and RuO₄), all four methods put the way from the gaseous precursor to the film too far uphill, by a mean 1.6 to 1.9 eV a molecule (47% to 57% of the mean size). Their spread doesn't show this error, and how it's shared among the steps is unknown."], "members": [{"member": "D0₂₃-ZrAl₃(110)", "rev-vdW-DF2": 1.98, "r²SCAN+rVV10": 2.1, "optB88-vdW": 1.94, "RPBE": 2.01}, {"member": "ZrSi₂(021)", "rev-vdW-DF2": 1.51, "r²SCAN+rVV10": 1.54, "optB88-vdW": 1.56, "RPBE": 1.79}], "agreement": {"margin": 0.05, "all methods but RPBE": {"on_each_member's_sign": {"agree": 2, "disagree": 0}, "on_each_pair's_order": {"agree": 1, "disagree": 0}}, "all methods": {"on_each_member's_sign": {"agree": 2, "disagree": 0}, "on_each_pair's_order": {"agree": 1, "disagree": 0}}, "r²SCAN+rVV10 against rev-vdW-DF2": {"on_each_member's_sign": {"agree": 2, "disagree": 0}, "on_each_pair's_order": {"agree": 1, "disagree": 0}, "mean_difference": 0.075, "mean_absolute_difference_as_percent_of_the_mean_size": 4.3, "mean_absolute_difference_in_changes_between_members_as_percent_of_their_mean_size": 19.1}, "optB88-vdW against rev-vdW-DF2": {"on_each_member's_sign": {"agree": 2, "disagree": 0}, "on_each_pair's_order": {"agree": 1, "disagree": 0}, "mean_difference": 0.005, "mean_absolute_difference_as_percent_of_the_mean_size": 2.6, "mean_absolute_difference_in_changes_between_members_as_percent_of_their_mean_size": 19.1}, "RPBE against rev-vdW-DF2": {"on_each_member's_sign": {"agree": 2, "disagree": 0}, "on_each_pair's_order": {"agree": 1, "disagree": 0}, "mean_difference": 0.155, "mean_absolute_difference_as_percent_of_the_mean_size": 8.9, "mean_absolute_difference_in_changes_between_members_as_percent_of_their_mean_size": 53.2}}}, {"quantity": "the barrier, as the rise from the reactants to the highest of them, the top and the products, in eV", "methods_and_checks": ["Plane-wave PAW DFT. rev-vdW-DF2 made the structures and vibrations, from starts that learned potentials proposed, and r²SCAN+rVV10, optB88-vdW and RPBE are single points on those structures. optB88-vdW is close kin to rev-vdW-DF2, so their agreement shows little, and RPBE has no dispersion, so it binds large fragments too weakly. A star marks what is adsorbed. Each fragment is alone in its cell on a clean face, where a film that grows is crowded and rough. Energies are electronic, with no zero-point energy unless they say so. Against 15 barriers of small molecules on Ru, Rh, Ir and NiAl, derived from measurements (three are those of functionals that match molecular beams, one of them RPBE), the mean absolute error was 0.41 eV (46% of the mean size) in rev-vdW-DF2, 0.50 (55%) in r²SCAN+rVV10, 0.35 (39%) in optB88-vdW and 0.16 (18%) in RPBE. On average rev-vdW-DF2 put the 7 from the gas 0.56 eV (77%) too low, the 5 splittings on the surface 0.29 eV (31%) too low and the 3 recombinations 0.28 eV (22%) too high. In rev-vdW-DF2, 29 differences between them of over 0.2 eV (0.87 on average) were 58% off, and 86% had the right sign. So rev-vdW-DF2 missed our pass mark (0.2 eV and 25%, with differences under 50% off and 85% right in sign). RPBE met it. Trends between faces are barely tested. No measured case had a halogen, a precursor or a large ligand, or was on Mo or a silicide. In all 26 whole reactions that were checked against tabulated enthalpies (of metal halides, carbonyls and RuO₄), all four methods put the way from the gaseous precursor to the film too far uphill, by a mean 1.6 to 1.9 eV a molecule (47% to 57% of the mean size). Their spread doesn't show this error, and how it's shared among the steps is unknown."], "members": [{"member": "D0₂₃-ZrAl₃(110)", "rev-vdW-DF2": 2.56, "r²SCAN+rVV10": 2.77, "optB88-vdW": 2.48, "RPBE": 2.68}, {"member": "ZrSi₂(021)", "rev-vdW-DF2": 2.4, "r²SCAN+rVV10": 2.57, "optB88-vdW": 2.4, "RPBE": 2.68}], "agreement": {"margin": 0.05, "all methods but RPBE": {"on_each_member's_sign": {"agree": 2, "disagree": 0}, "on_each_pair's_order": {"agree": 1, "disagree": 0}}, "all methods": {"on_each_member's_sign": {"agree": 2, "disagree": 0}, "on_each_pair's_order": {"agree": 0, "disagree": 0, "too_close_to_tell": 1}}, "r²SCAN+rVV10 against rev-vdW-DF2": {"on_each_member's_sign": {"agree": 2, "disagree": 0}, "on_each_pair's_order": {"agree": 1, "disagree": 0}, "mean_difference": 0.19, "mean_absolute_difference_as_percent_of_the_mean_size": 7.7, "mean_absolute_difference_in_changes_between_members_as_percent_of_their_mean_size": 25.0}, "optB88-vdW against rev-vdW-DF2": {"on_each_member's_sign": {"agree": 2, "disagree": 0}, "on_each_pair's_order": {"agree": 1, "disagree": 0}, "mean_difference": -0.04, "mean_absolute_difference_as_percent_of_the_mean_size": 1.6, "mean_absolute_difference_in_changes_between_members_as_percent_of_their_mean_size": 50.0}, "RPBE against rev-vdW-DF2": {"on_each_member's_sign": {"agree": 2, "disagree": 0}, "on_each_pair's_order": {"agree": 0, "disagree": 0, "too_close_to_tell": 1}, "mean_difference": 0.2, "mean_absolute_difference_as_percent_of_the_mean_size": 8.1, "mean_absolute_difference_in_changes_between_members_as_percent_of_their_mean_size": 100.0}}}]}